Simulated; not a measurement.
{"formula": "AgHg2PaBr6", "space_group": "P-3m1", "property": "effective masses", "method": {"name": "r²SCAN+rVV10 without spin–orbit coupling or phonons, as the bare bands' conductivity masses, averaged over each edge's carriers at 300 K", "program": "The DFT code and BoltzTraP2 26.3.1"}, "notes": ["A carrier's mass is the harmonic mean over directions.", "The distance to the next band is the least at one k-point, among the states within 0.1 eV of the edge.", "A density-of-states mass gives the effective density of states at 300 K, and can lie under the conductivity mass where a band isn't parabolic.", "Values are capped at 50 mₑ. A heavier mass is only rough, and the interpolation's noise can make it far too light.", "In reality an actinide's 5f bands are much changed by spin–orbit coupling and by correlation, which are left out, so the figures for any edge that is made of them are only a rough guide.", "The remaining notes are on the crystal's structure and ground state.", "Few compounds of Pa have been made, so a missing competing phase is likelier than usual.", "Where empty 5f levels set the gap, that in r²SCAN+rVV10 can be far narrower than a hybrid functional's, and we haven't tested it against measurement.", "With spin–orbit coupling a gap in r²SCAN+rVV10 is usually too narrow, so it needn't be nearer the real one than the gap without."], "caution": "Some of these results are doubtful; see the notes after them.", "values": {"electron_mass_mₑ": "over 50", "electron_masses_by_direction_mₑ": {"in the ab plane": "over 50", "along c": "over 50"}, "electron_density_of_states_mass_mₑ": 26, "effective_density_of_conduction_states_at_300_K_per_cm3": 3.3e+21, "conduction_bottom_at": "K", "distance_to_the_next_conduction_band_eV": 0.25, "hole_mass_mₑ": 1.6, "hole_masses_by_direction_mₑ": {"in the ab plane": 1.5, "along c": 1.9}, "hole_density_of_states_mass_mₑ": 4.0, "effective_density_of_valence_states_at_300_K_per_cm3": 2e+20, "valence_top_at": "L", "distance_to_the_next_valence_band_eV": 0.0}, "structure": {"cell": {"a": 7.588, "c": 6.76}, "sites": [["Ag", "1a", 0, 0, 0], ["Hg", "2d", "1/3", "2/3", 0.2063], ["Pa", "1b", 0, 0, 0.5], ["Br", "6i", 0.1682, 0.8318, 0.7343]], "relaxed_in": "r²SCAN+rVV10", "starting_structure": "a calculated one from the Alexandria database"}, "ground_state": {"method": "r²SCAN+rVV10", "program": "dft", "energy_above_hull_meV_per_atom": 76, "magnetic_order": "none"}, "notes_on_the_results": {"notes": ["Electrons, whose edge lies at K: 150 mₑ in the ab plane and 89 along c, with a harmonic mean of 120. Their density-of-states mass, with all bands and valleys, is 25.7 mₑ. At the edge's own wavevector, the next band lies 0.27 eV higher. Among the states within 0.1 eV of the edge, that vertical distance falls to about 0.25 eV.", "HSE06 puts the conduction bottom at Γ, so the electrons' masses may differ from these.", "The gap of these bands, 1.04 eV, is well under HSE06's with spin–orbit coupling, 1.73, so their edges may be other states than the real ones, or have other shapes.", "The remaining notes are on the crystal's structure and ground state.", "The crystal's strongest bonds, judged by their lengths, formed chains before its relaxation, and now form a three-dimensional network."], "on_the_method": {"known_error": "We have no test on bands as narrow as its electrons', whose masses depend strongly on the functional, and whose real carriers often hop as small polarons."}}, "run_times": {"this_property": ["r²SCAN+rVV10 single point with band energies, 2 runs (10 atoms, 36 k-points): 13 s (bands at 18 k-points) and 23 s (bands at 27 k-points) on 4 vCPUs (Intel Xeon).", "r²SCAN+rVV10 single point with band energies, 4 runs (10 atoms, 36 k-points): from 9 s (bands at 146 k-points) to 29 s (bands at 320 k-points) on 16 vCPUs (Intel Xeon), summing to 74 s.", "BoltzTraP2, band interpolation and Boltzmann transport (10 atoms, 6 bands, 405 irreducible k-points): 12 s on 4 vCPUs (AMD EPYC).", "Together these used 23 vCPU-minutes."]}}